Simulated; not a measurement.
{"formula": "Sc2RuGa", "space_group": "P4/mmm", "property": "plasma frequency and Fermi velocity", "method": {"name": "r²SCAN", "program": "The DFT code and BoltzTraP2 26.3.1", "known_error": "In our tests on 28 metals, its plasma frequencies missed the measured ones by 13% in the median and were mostly too high, most of all in the magnets Fe and FeSn, at 1.7 and 2.6 times the measured."}, "notes": ["BoltzTraP2 interpolated the bands from 256 irreducible k-points. The sums over the Fermi surface are at 300 K, without spin–orbit coupling. The plasma frequency is Drude's, unscreened. All electrons are taken to have one mean free path λ, which isn't calculated. Correlations that make electrons heavier are left out."], "structure": {"cell": {"a": 3.289, "c": 6.481}, "sites": [["Sc", "2g", 0, 0, 0.2328], ["Ru", "1c", 0.5, 0.5, 0], ["Ga", "1d", 0.5, 0.5, 0.5]], "relaxed_in": "r²SCAN", "starting_structure": "a calculated one from the Open Quantum Materials Database"}, "values": {"plasma_frequency_eV": 4.77, "rms_fermi_velocity_1e5_m_per_s": 6.24, "resistivity_times_mean_free_path_1e-16_ohm_m2": 14.3, "lowest_plasma_frequency_eV": 4.51, "highest_plasma_frequency_eV": 5.26, "resistivity_times_mean_free_path_along_best_axis_1e-16_ohm_m2": 12.7, "resistivity_times_mean_free_path_along_worst_axis_1e-16_ohm_m2": 15.2}, "ground_state": {"method": "r²SCAN", "program": "dft", "energy_above_hull_meV_per_atom": 0, "magnetic_order": "none"}, "notes_on_the_results": {"notes": ["The plasma frequency is 4.51 eV in the ab plane and 5.26 along c, with a root mean square of 4.77. On their own k-mesh, these sums have 0.39 states per eV and atom at the Fermi level.", "The resistivity times λ is 15.2 × 10⁻¹⁶ Ω m² in the ab plane and 12.7 along c, with a harmonic mean of 14.3."]}, "run_times": {"this_property": ["r²SCAN single point with band energies, 3 runs (4 atoms, 576 k-points): from 8 s (bands at 108 k-points) to 12 s (bands at 320 k-points) on 4 vCPUs (AMD EPYC), summing to 30 s.", "BoltzTraP2, band interpolation and Boltzmann transport, 2 runs (4 atoms, 3 bands): 9 s (108 irreducible k-points) and 10 s (256 irreducible k-points) on 4 vCPUs (Intel Xeon).", "Together these used 3.3 vCPU-minutes."]}}